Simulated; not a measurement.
{"formula": "Ce3Pt5Si", "space_group": "Imma", "property": "relaxed structure and formation energy", "method": {"name": "r²SCAN", "program": "our DFT code", "known_error": "On alloys and other crystals with few anions or none in our tests, it missed measured formation enthalpies by 0.05 eV per atom and volumes by 1.5% on average. Its competing phases and elements may have used any of our builds. Put on one zero, their energies agreed within 0.13 meV per atom in nine of ten, but about one magnetic run in fifty ended in another state."}, "notes": ["A learned potential took the relaxation's first steps, and DFT finished it. No distortion of lower symmetry was looked for, except any that an order of spins or orbitals brings, so the crystal may be unstable against one.", "The values with spin–orbit coupling rest on a further run, with no atom moved and the spins started along c. All the others leave it out. In our tests on six compounds, our DFT code and VASP differed by 0.01 eV per atom on average in the coupling's effect on the formation energy.", "The hull is built from a list of measured and predicted phases of these elements, in the same method. Most of those were relaxed by a learned potential and then loosely by DFT, which in a few left the potential's cell as it was.", "In our tests the cohesive energies of 22 transition metals missed by 0.4 eV per atom on average, and a compound carries its elements' errors in proportion.", "The states at the Fermi level are averaged over about 0.1 eV.", "A label such as Ce1 counts that element's sites, in the structure's order.", "The formation energy is relative to fcc Ce, fcc Pt and diamond Si.", "Our list of phases has no other structure of this formula, so none was compared.", "r²SCAN leaves the 4f electron of trivalent Ce at the Fermi level, which can make an insulator a metal. A partly filled 4f shell has several states in r²SCAN, and a calculation can end in one that is up to 0.1 eV per atom above the lowest.", "r²SCAN can give a metal moments that are too large, or that the real one lacks, and can choose the wrong order.", "The moment on Ce is the spin alone, without the orbital moment, which opposes the spin and is usually larger."], "caution": "Some of these results are doubtful; see the notes after them.", "values": {"formation_energy_eV_per_atom": -1.186, "energy_above_hull_meV_per_atom": 3, "cohesive_energy_eV_per_atom": 6.18, "band_gap_eV": 0.0, "states_at_fermi_level_per_eV_per_atom": 1.07, "unenhanced_sommerfeld_coefficient_mJ_per_K2_per_mol_of_atoms": 2.53, "density_g_per_cm3": 13.12, "volume_Å3_per_atom": 20.02, "magnetic_order": "ferromagnetic", "kind_of_order_is_decided_in_this_method": false, "net_moment_μB_per_formula_unit": 2.42, "formation_energy_with_spin_orbit_eV_per_atom": -1.154, "band_gap_with_spin_orbit_eV": 0.0, "states_at_fermi_level_with_spin_orbit_per_eV_per_atom": 1.11, "dimensions_of_bonding": 3, "is_polar": false, "nearest_neighbours_Å": {"Pt–Si": 2.46, "Ce–Pt": 2.92}, "neighbours": {"Ce1": "10 Pt (4 at 2.92, 4 at 3.34 and 2 at 3.40 Å), 1 Si at 3.05 Å and 4 Ce (2 at 3.72 and 2 at 3.96 Å) [2 more Si at 3.86 Å]", "Ce2": "10 Pt at 2.98 to 3.21 Å, 1 Si at 3.20 Å and 5 Ce at 3.60 to 3.96 Å", "Pt1": "2 Si at 2.46 Å (180° apart), 4 Pt at 3.04 Å and 6 Ce (4 at 3.20 and 2 at 3.40 Å)", "Pt2": "1 Si at 2.50 Å, 4 Pt at 2.91 to 3.04 Å and 6 Ce at 2.92 to 3.34 Å", "Si": "6 Pt (2 at 2.46 and 4 at 2.50 Å) and 3 Ce (1 at 3.05 and 2 at 3.20 Å)"}, "lowest_mixture_of_other_formulas": [{"formula": "Ce3Pt5", "space_group": "P-62m", "share_of_atoms": 0.444, "formation_energy_eV_per_atom": -1.173, "structure_is_by_analogy": true}, {"formula": "CePt2Si", "space_group": "Cmcm", "share_of_atoms": 0.444, "formation_energy_eV_per_atom": -1.198, "structure_is_from": "Alexandria"}, {"formula": "CePt", "space_group": "Cmcm", "share_of_atoms": 0.111, "formation_energy_eV_per_atom": -1.208, "structure_is_from": "the Materials Project"}], "energy_above_that_mixture_meV_per_atom": 3}, "structure": {"cell": {"a": 7.328, "b": 13.021, "c": 7.553}, "sites": [["Ce", "4e", 0, 0.25, 0.6287], ["Ce", "8h", 0, 0.0494, 0.2771], ["Pt", "4c", 0.25, 0.25, 0.25], ["Pt", "16j", 0.2018, 0.1059, 0.9369], ["Si", "4e", 0, 0.25, 0.0323]], "relaxed_in": "r²SCAN", "before_relaxation": {"source": "a calculated one from the Materials Project", "space_group": "Imma", "cell": {"a": 7.334, "b": 13.04, "c": 7.558}, "sites": [["Ce", "4e", 0, 0.25, 0.6291], ["Ce", "8h", 0, 0.0493, 0.2773], ["Pt", "4c", 0.25, 0.25, 0.25], ["Pt", "16j", 0.2015, 0.1059, 0.9379], ["Si", "4e", 0, 0.25, 0.0326]]}}, "notes_on_the_results": {"notes": ["The relaxed crystal is itself among the listed phases, one from the Materials Project, and the Materials Project or the COD lists a sample in its space group.", "The magnetic order is undecided, since the lowest states are too close to rank with confidence."]}, "run_times": {"relaxation_and_ground_state": ["Our DFT code, r²SCAN single point, 4 runs (spin-polarised): from 33 s (18 atoms, 32 k-points) to 7.3 min (36 atoms, 64 k-points, light settings) on one H100 GPU, summing to 17 min.", "Our DFT code, r²SCAN single point (18 atoms, 128 k-points, spin-polarised, light settings): 6.5 min on 4 vCPUs (AMD EPYC).", "Our DFT code, r²SCAN single point, 16 runs (spin-polarised): from 89 s (18 atoms, 128 k-points, light settings) to 80 min (36 atoms, 64 k-points, light settings) on 16 vCPUs (AMD EPYC), summing to 3.1 h.", "Our DFT code, r²SCAN single point, 10 runs (spin-polarised): from 24 min (18 atoms, 245 k-points) to 2.7 h (36 atoms, 128 k-points) on 32 vCPUs, summing to 14 h.", "Our DFT code, r²SCAN relaxation, with its SCF unconverged (18 atoms, 135 k-points, spin-polarised): 14 min on 4 vCPUs (AMD EPYC).", "Our DFT code, r²SCAN relaxation, with its SCF unconverged, 5 runs (spin-polarised): from 4.2 min (18 atoms, 245 k-points) to 13 min (36 atoms, 63 k-points) on 16 vCPUs (AMD EPYC), summing to 40 min.", "Our DFT code, r²SCAN relaxation (18 atoms, 135 k-points, spin-polarised, 6 steps): 41 min on 16 vCPUs (Intel Xeon).", "Our DFT code, r²SCAN relaxation, 6 runs (spin-polarised): from 11 min (18 atoms, 245 k-points, 4 steps) to 2.5 h (36 atoms, 63 k-points, 4 steps) on 32 vCPUs, summing to 7.3 h.", "Our DFT code, r²SCAN relaxation (36 atoms, 63 k-points, spin-polarised, 5 steps): 14 min on one H100 GPU.", "Our DFT code, r²SCAN single point (18 atoms, 128 k-points, light settings): 24 s on 4 vCPUs (AMD EPYC).", "Our DFT code, r²SCAN single point, 10 runs (spin-polarised): from 29 s (18 atoms, 128 k-points, light settings) to 5.2 min (36 atoms, 128 k-points) on 16 vCPUs (AMD EPYC), summing to 17 min.", "Our DFT code, r²SCAN single point, with its SCF unconverged (18 atoms, 245 k-points, spin-polarised): 17 min on 4 vCPUs (AMD EPYC).", "Our DFT code, r²SCAN relaxation (36 atoms, 63 k-points, spin-polarised, 4 steps): 2.1 min on 16 vCPUs (AMD EPYC).", "Our DFT code, r²SCAN single point with band energies (18 atoms, 245 k-points, bands at 180 k-points, spin-polarised): 1.9 min on 16 vCPUs (AMD EPYC).", "Our DFT code, r²SCAN single point with density of states (18 atoms, 60 k-points, 480-point k-mesh for the density of states, spin-polarised): 53 s on 16 vCPUs (AMD EPYC).", "Our DFT code, r²SCAN+SOC single point with density of states (18 atoms, 60 k-points, 480-point k-mesh for the density of states): 4.1 min on 16 vCPUs (AMD EPYC).", "Together these used 769 vCPU-hours and 31 min of an H100."]}}